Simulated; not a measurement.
{"formula": "BaCuTaS4", "space_group": "P2_1/m", "property": "surface energy and band edges", "of": {"face": "(1 0 2)", "termination": "S (out of 3 S), with Ba at 0.44 Å, Cu at 0.82 Å, Ta at 2.32 Å, 3 S at 2.94 Å, 2 S at 3.09 Å, 2 S (out of 3 S) at 3.25 Å and Ba at 3.38 Å beneath it as cut"}, "method": {"name": "r²SCAN+rVV10 on a slab", "program": "dft"}, "notes": ["The cut isn't flat, but goes round some atoms.", "The cut breaks 12.1 Ba–S (3.34 to 3.40 Å) and 3.4 Cu–S (2.32 Å) bonds per nm², besides 1.7 Cu–Ta (2.74 Å) contacts, for the two new faces together.", "The slab is bare and stoichiometric. A learned potential (PET-OMat) chose its cut and starting positions, from which r²SCAN+rVV10 relaxed it, with its middle held.", "The values leave out spin–orbit coupling.", "The remaining notes are on the crystal's structure and ground state.", "r²SCAN+rVV10 puts Cu's and Ag's filled d levels too high, so such a compound's gap is typically 0.6 to 1.1 eV too narrow, and can close."], "caution": "Some of these results are doubtful; see the notes after them.", "structure": {"cell": {"a": 5.49, "b": 7.136, "c": 9.16, "beta": 107.48}, "sites": [["Ba", "2e", 0.1905, 0.25, 0.355], ["Cu", "2e", 0.6507, 0.25, 0.7896], ["Ta", "2e", 0.1531, 0.25, 0.7921], ["S", "2e", 0.0059, 0.25, 0.9964], ["S", "2e", 0.7979, 0.25, 0.5767], ["S", "4f", 0.3885, 0.5074, 0.7795]], "relaxed_in": "r²SCAN+rVV10", "starting_structure": "a calculated one from the Alexandria database", "slab": {"atoms": 84, "thickness_A": 17.7, "surface_cell": {"a": 7.14, "b": 16.28, "gamma": 90.0}}}, "values": {"surface_energy_J_per_m2": null, "ionisation_energy_eV": null, "electron_affinity_eV": null}, "ground_state": {"method": "r²SCAN+rVV10", "program": "dft", "energy_above_hull_meV_per_atom": 68, "magnetic_order": "none"}, "notes_on_the_results": {"notes": ["More than 3.5 Å below the face, neighbouring atoms move 1.1 Å against each other as the slab relaxes, so it may no longer be a piece of this crystal. So its figures are unreliable, and none is given as a value."], "on_the_method": {"known_error": "None applies, since it gives no value."}}, "run_times": {"this_property": ["The learned potential PET-OMat, first guess at the structure, which DFT may not use (14 atoms): 6 s on 4 vCPUs (AMD EPYC).", "The learned potential PET-OMat, screening and relaxations of candidate slabs, 4 runs (at most 128 atoms): from 85 s (1 face) to 6.3 min (16 faces) on 16 vCPUs (AMD EPYC), summing to 14 min.", "r²SCAN+rVV10 relaxation in a fixed cell, 10 runs (cell with vacuum): from 41 s (70 atoms, 4 k-points, 8 steps) to 2.7 min (84 atoms, 3 k-points, 11 steps) on 16 vCPUs, summing to 13 min.", "r²SCAN+rVV10 single point, 12 runs (cell with vacuum): from 22 s (42 atoms, 6 k-points) to 87 s (70 atoms, 6 k-points) on 16 vCPUs (Intel Xeon), summing to 9.8 min.", "r²SCAN+rVV10 single point, 3 runs (14 atoms): from 23 s (54 k-points) to 26 s (42 k-points) on 4 vCPUs (Intel Xeon), summing to 75 s.", "r²SCAN+rVV10 single point with band energies, 5 runs (6 k-points, bands at 14 k-points, cell with vacuum): from 1.8 min (70 atoms) to 3.4 min (84 atoms) on 16 vCPUs (Intel Xeon), summing to 13 min.", "r²SCAN+rVV10 single point with band energies, 2 runs (14 atoms, bands at 1 k-point): 17 s (24 k-points) and 25 s (54 k-points) on 4 vCPUs (Intel Xeon).", "HSE06 single point with band energies (14 atoms, 54 k-points, bands at 5 k-points): 36 s on 16 vCPUs (Intel Xeon).", "HSE06 single point, 2 runs (42 atoms, 4 k-points, cell with vacuum): 2.3 min each on 16 vCPUs (Intel Xeon).", "Together these used 15 vCPU-hours.", "These runs were for 5 cuts of its faces together."]}}